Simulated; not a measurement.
{"series": "Permittivity and gap: perovskite SrMO₃, as a (111) film at −2% biaxial strain", "what_changes": "M", "about": "These values are gathered from the members' own records, and the series may have further members that aren't given here. A pair of members is compared in the methods that have both. The methods disagree on it if two put it in opposite orders, each by more than any stated margin, and it's otherwise too close to tell if one is within that margin. Signs are counted likewise. A percentage is null where the mean size is within the margin. Agreement between methods doesn't show that they're right.", "quantities": [{"quantity": "1000 over the static permittivity normal to the film", "methods_and_checks": [{"for": ["Hf", "Sn", "Zr"], "about": "DFT in VASP at 0 K, in small ordered cells, from structures that the learned potential PET-MAD proposed. Each functional has its own relaxations. A ferroelectric cell's permittivity is that of one frozen domain. So a dopant or strain that makes it more polar can lower it here, and yet raise it at room temperature, by bringing the Curie point nearer. No such permittivity has a check against measurements. Of the checks against measurements that bear on such cells, r²SCAN+rVV10 passed 2 and missed 1, as the members' records say."}, {"for": ["Ti"], "about": "DFT in VASP at 0 K, in small ordered cells, from structures that the learned potential PET-MAD proposed. Each functional has its own relaxations. A ferroelectric cell's permittivity is that of one frozen domain. So a dopant or strain that makes it more polar can lower it here, and yet raise it at room temperature, by bringing the Curie point nearer. No such permittivity has a check against measurements. Of the checks against measurements that bear on such cells, r²SCAN+rVV10 passed 2 and missed 3, as the members' records say. Undoped SrTiO₃ is slightly ferroelectric here in r²SCAN+rVV10 and PBEsol, but not in the LDA, so a change that undoes this can raise its permittivity. The real crystal isn't polar even when cold, because of its ions' quantum motion, which is left out here."}], "members": [{"member": "Hf", "r²SCAN+rVV10": 36.2, "PBEsol": 33.6, "LDA": 36.0}, {"member": "Sn", "r²SCAN+rVV10": 63.1, "PBEsol": 59.8, "LDA": 63.7}, {"member": "Ti", "note": "Its own record lists a doubt.", "r²SCAN+rVV10": 2.2, "PBEsol": 1.1, "LDA": 4.5}, {"member": "Zr", "r²SCAN+rVV10": 29.8, "PBEsol": 27.7, "LDA": 31.0}], "agreement": {"margin": 0.6, "all methods": {"on_each_member's_sign": {"agree": 4, "disagree": 0}, "on_each_pair's_order": {"agree": 6, "disagree": 0}}, "PBEsol against r²SCAN+rVV10": {"on_each_member's_sign": {"agree": 4, "disagree": 0}, "on_each_pair's_order": {"agree": 6, "disagree": 0}, "mean_difference": -2.28, "mean_absolute_difference_as_percent_of_the_mean_size": 6.9, "mean_absolute_difference_in_changes_between_members_as_percent_of_their_mean_size": 3.8}, "LDA against r²SCAN+rVV10": {"on_each_member's_sign": {"agree": 4, "disagree": 0}, "on_each_pair's_order": {"agree": 6, "disagree": 0}, "mean_difference": 0.975, "mean_absolute_difference_as_percent_of_the_mean_size": 3.3, "mean_absolute_difference_in_changes_between_members_as_percent_of_their_mean_size": 4.3}}}, {"quantity": "1000 over the mean static permittivity", "methods_and_checks": [{"for": ["Hf", "Sn", "Zr"], "about": "DFT in VASP at 0 K, in small ordered cells, from structures that the learned potential PET-MAD proposed. Each functional has its own relaxations. A ferroelectric cell's permittivity is that of one frozen domain. So a dopant or strain that makes it more polar can lower it here, and yet raise it at room temperature, by bringing the Curie point nearer. No such permittivity has a check against measurements. Of the checks against measurements that bear on such cells, r²SCAN+rVV10 passed 2 and missed 1, as the members' records say."}, {"for": ["Ti"], "about": "DFT in VASP at 0 K, in small ordered cells, from structures that the learned potential PET-MAD proposed. Each functional has its own relaxations. A ferroelectric cell's permittivity is that of one frozen domain. So a dopant or strain that makes it more polar can lower it here, and yet raise it at room temperature, by bringing the Curie point nearer. No such permittivity has a check against measurements. Of the checks against measurements that bear on such cells, r²SCAN+rVV10 passed 2 and missed 3, as the members' records say. Undoped SrTiO₃ is slightly ferroelectric here in r²SCAN+rVV10 and PBEsol, but not in the LDA, so a change that undoes this can raise its permittivity. The real crystal isn't polar even when cold, because of its ions' quantum motion, which is left out here."}], "members": [{"member": "Hf", "r²SCAN+rVV10": 41.2, "PBEsol": 38.1, "LDA": 40.3}, {"member": "Sn", "r²SCAN+rVV10": 68.5, "PBEsol": 64.4, "LDA": 68.2}, {"member": "Ti", "note": "Its own record lists a doubt.", "r²SCAN+rVV10": 3.4, "PBEsol": 1.8, "LDA": 5.3}, {"member": "Zr", "r²SCAN+rVV10": 33.6, "PBEsol": 31.2, "LDA": 34.3}], "agreement": {"margin": 0.6, "all methods": {"on_each_member's_sign": {"agree": 4, "disagree": 0}, "on_each_pair's_order": {"agree": 6, "disagree": 0}}, "PBEsol against r²SCAN+rVV10": {"on_each_member's_sign": {"agree": 4, "disagree": 0}, "on_each_pair's_order": {"agree": 6, "disagree": 0}, "mean_difference": -2.8, "mean_absolute_difference_as_percent_of_the_mean_size": 7.6, "mean_absolute_difference_in_changes_between_members_as_percent_of_their_mean_size": 4.0}, "LDA against r²SCAN+rVV10": {"on_each_member's_sign": {"agree": 4, "disagree": 0}, "on_each_pair's_order": {"agree": 6, "disagree": 0}, "mean_difference": 0.35, "mean_absolute_difference_as_percent_of_the_mean_size": 2.6, "mean_absolute_difference_in_changes_between_members_as_percent_of_their_mean_size": 4.6}}}, {"quantity": "the permittivity between fields of ±1 MV/cm normal to the film", "methods_and_checks": [{"for": ["Hf", "Sn", "Zr"], "about": "DFT in VASP at 0 K, in small ordered cells, from structures that the learned potential PET-MAD proposed. Each functional has its own relaxations. For such cells it has no check against measurements."}, {"for": ["Ti"], "about": "DFT in VASP at 0 K, in small ordered cells, from structures that the learned potential PET-MAD proposed. Each functional has its own relaxations. Of the checks against measurements that bear on such cells, r²SCAN+rVV10 passed none and missed 1, as the members' records say."}], "members": [{"member": "Hf", "r²SCAN+rVV10": 27.7, "PBEsol": 29.8, "LDA": 27.8}, {"member": "Sn", "r²SCAN+rVV10": 15.9, "PBEsol": 16.7, "LDA": 15.7}, {"member": "Ti", "note": "Its own record lists a doubt.", "r²SCAN+rVV10": 223.0, "PBEsol": 252.0, "LDA": 175.0}, {"member": "Zr", "r²SCAN+rVV10": 33.5, "PBEsol": 36.2, "LDA": 32.6}], "agreement": {"margin": 5.2, "all methods": {"on_each_member's_sign": {"agree": 4, "disagree": 0}, "on_each_pair's_order": {"agree": 5, "disagree": 0, "too_close_to_tell": 1}}, "PBEsol against r²SCAN+rVV10": {"on_each_member's_sign": {"agree": 4, "disagree": 0}, "on_each_pair's_order": {"agree": 6, "disagree": 0}, "mean_difference": 8.65, "mean_absolute_difference_as_percent_of_the_mean_size": 11.5, "mean_absolute_difference_in_changes_between_members_as_percent_of_their_mean_size": 13.6}, "LDA against r²SCAN+rVV10": {"on_each_member's_sign": {"agree": 4, "disagree": 0}, "on_each_pair's_order": {"agree": 5, "disagree": 0, "too_close_to_tell": 1}, "mean_difference": -12.2, "mean_absolute_difference_as_percent_of_the_mean_size": 16.4, "mean_absolute_difference_in_changes_between_members_as_percent_of_their_mean_size": 23.1}}}, {"quantity": "the gap, in eV", "methods_and_checks": ["DFT in VASP at 0 K, in small ordered cells, from structures that the learned potential PET-MAD proposed. Each functional has its own relaxations, but for the hybrids and any G₀W₀, which are on the r²SCAN+rVV10 structures. Of the checks against measurements that bear on such cells, HSE06 passed 1 and missed none, as the members' records say."], "members": [{"member": "Hf", "r²SCAN+rVV10": 4.76, "PBEsol": 4.15, "LDA": 4.11, "HSE06": 5.86, "dielectric-dependent hybrid": 6.38}, {"member": "Sn", "r²SCAN+rVV10": 2.91, "PBEsol": 2.2, "LDA": 2.46, "HSE06": 3.89, "dielectric-dependent hybrid": 4.45}, {"member": "Ti", "note": "Its own record lists a doubt.", "r²SCAN+rVV10": 2.36, "PBEsol": 1.98, "LDA": 1.99, "HSE06": 3.48, "dielectric-dependent hybrid": 3.39}, {"member": "Zr", "r²SCAN+rVV10": 4.34, "PBEsol": 3.79, "LDA": 3.8, "HSE06": 5.41, "dielectric-dependent hybrid": 5.83}], "agreement": {"margin": 0.02, "all methods": {"on_each_member's_sign": {"agree": 4, "disagree": 0}, "on_each_pair's_order": {"agree": 6, "disagree": 0}}, "PBEsol against r²SCAN+rVV10": {"on_each_member's_sign": {"agree": 4, "disagree": 0}, "on_each_pair's_order": {"agree": 6, "disagree": 0}, "mean_difference": -0.562, "mean_absolute_difference_as_percent_of_the_mean_size": 15.7, "mean_absolute_difference_in_changes_between_members_as_percent_of_their_mean_size": 12.2}, "LDA against r²SCAN+rVV10": {"on_each_member's_sign": {"agree": 4, "disagree": 0}, "on_each_pair's_order": {"agree": 6, "disagree": 0}, "mean_difference": -0.502, "mean_absolute_difference_as_percent_of_the_mean_size": 14.0, "mean_absolute_difference_in_changes_between_members_as_percent_of_their_mean_size": 10.8}, "HSE06 against r²SCAN+rVV10": {"on_each_member's_sign": {"agree": 4, "disagree": 0}, "on_each_pair's_order": {"agree": 6, "disagree": 0}, "mean_difference": 1.07, "mean_absolute_difference_as_percent_of_the_mean_size": 29.7, "mean_absolute_difference_in_changes_between_members_as_percent_of_their_mean_size": 5.2}, "dielectric-dependent hybrid against r²SCAN+rVV10": {"on_each_member's_sign": {"agree": 4, "disagree": 0}, "on_each_pair's_order": {"agree": 6, "disagree": 0}, "mean_difference": 1.42, "mean_absolute_difference_as_percent_of_the_mean_size": 39.5, "mean_absolute_difference_in_changes_between_members_as_percent_of_their_mean_size": 21.1}}}]}